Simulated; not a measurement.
{"formula": "Ge2TeSe", "space_group": "R3m", "property": "quasiparticle band gap", "method": {"name": "G₀W₀ from HSE06, without phonons or spin–orbit coupling, but for the values that name the coupling", "program": "dft", "known_error": "In our tests on six crystals whose gaps in r²SCAN are too narrow to start from, G₀W₀ from HSE06 without spin–orbit coupling was 0.1 to 0.5 eV wider than the measured gap."}, "notes": ["For the gap with spin–orbit coupling, each band edge is moved as the coupling moves it in r²SCAN.", "The DFT code gives the quasiparticle levels, and our own scripts extrapolate them in plane waves and k-points and interpolate them onto a denser mesh of k-points.", "Coordinates of k are in the reciprocal axes of the conventional cell."], "caution": "The crystal's structure or ground state is in some doubt; see the notes after the results.", "values": {"band_gap_eV": 0.56, "gap_type": "indirect", "valence_top_at": "near k = (0.04, 0.04, 0)", "conduction_bottom_at": "near k = (0.4, 0, 0.93)", "least_direct_gap_eV": 1.59, "least_direct_gap_at": "near k = (0, 0.14, 1)", "numerical_error_eV": 0.06, "quasiparticle_weight_at_valence_top": 0.78, "quasiparticle_weight_at_conduction_bottom": 0.79, "gap_between_the_same_states_in_HSE06_eV": 0.42, "gap_between_the_same_states_with_bare_exchange_eV": 3.4, "band_gap_with_spin_orbit_eV": 0.43, "least_direct_gap_with_spin_orbit_eV": 1.47}, "structure": {"cell": {"a": 3.941, "c": 23.933}, "sites": [["Ge", "3a", 0, 0, 0], ["Ge", "3a", 0, 0, 0.17], ["Te", "3a", 0, 0, 0.5681], ["Se", "3a", 0, 0, 0.3864]], "relaxed_in": "r²SCAN+rVV10", "starting_structure": "a calculated one from the Alexandria database"}, "ground_state": {"method": "r²SCAN+rVV10", "program": "dft", "energy_above_hull_meV_per_atom": 85, "band_gap_eV": 0.26, "band_gap_with_spin_orbit_eV": 0.12, "magnetic_order": "none"}, "notes_on_the_results": {"notes": ["On 128 k-points, with the screening and the empty bands cut off at 100 eV, G₀W₀'s gap is an unconverged 0.37 eV. Extrapolating the mesh, from 64 and 128 points, changes that by +0.01 eV. Extrapolating the basis, by runs with harder PAW files and cutoffs of up to 400 eV on a coarser mesh, and by a remainder that is fitted to higher cutoffs in small cells, changes it by +0.18 eV. An edge lies between the mesh's points, where the correction is interpolated. The numerical error is about ±0.06 eV, mostly from the basis.", "The remaining notes are on the crystal's structure and ground state.", "Another structure of this formula, one from the Materials Project in space group R-3m, whose strongest bonds, judged by their lengths, form a three-dimensional network, lies 11 meV per atom below the crystal."]}, "run_times": {"this_property": ["G₀W₀@HSE06 quasiparticle energies with their ground state, 2 runs (4 atoms, 274 bands, 100 eV screening cutoff): 7 s (4 k-points) and 26 s (64 k-points) on 4 vCPUs (AMD EPYC).", "G₀W₀@HSE06 quasiparticle energies with their ground state, 4 runs (4 atoms): from 9 s (4 k-points, 546 bands, 165 eV screening cutoff) to 26 s (128 k-points, 274 bands, 100 eV screening cutoff) on 16 vCPUs (AMD EPYC), summing to 73 s.", "r²SCAN+rVV10 single point with band energies, 2 runs (4 atoms, 256 k-points): 5 s (bands at 5 k-points) and 9 s (bands at 16 k-points) on 4 vCPUs (AMD EPYC).", "r²SCAN single point, 2 runs (4 atoms): 5 s (100 k-points) and 7 s (432 k-points) on 4 vCPUs (AMD EPYC).", "r²SCAN single point with band energies, 5 runs (4 atoms, 256 k-points): from 6 s (bands at 23 k-points) to 10 s (bands at 152 k-points) on 4 vCPUs (AMD EPYC), summing to 36 s.", "r²SCAN+SOC single point with band energies (4 atoms, 196 k-points, with a search for the band edges over many further k-points): 7 s on 16 vCPUs (AMD EPYC).", "r²SCAN single point with band energies (4 atoms, 256 k-points, bands at 5 k-points): 8 s on 4 vCPUs (AMD EPYC).", "Together these used 28 vCPU-minutes."]}}